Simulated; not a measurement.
{"formula": "Sc5Sn3", "space_group": "P6_3/mcm", "property": "relaxed structure and ground state", "method": {"name": "vdW-DF-cx", "program": "VASP 6.6.1", "in_general": "The crystal is relaxed with density functional theory in VASP, a plane-wave PAW code, using vdW-DF-cx, a nonlocal van der Waals functional, with spin. DFT starts from a learned potential's guess (PET-MAD or PET-OMat) where that lies near the starting structure, and from the starting structure too where the guess goes far. A few collinear magnetic orders are tried wherever a moment survives, and the relaxation keeps the starting symmetry unless such an order lowers it. All this is at 0 K, for perfectly ordered crystals, without zero-point energy, spin–orbit coupling or a Hubbard U. VASP gives the energies, forces and stresses, and our own optimiser moves the atoms and the cell, with the stress corrected for the finite cutoff."}, "values": {"volume_Å3_per_atom": 22.75, "density_g_per_cm3": 5.3, "formation_energy_eV_per_atom": -0.746, "band_gap_eV": 0.0, "magnetic_order": "none"}, "structure": {"cell": {"a": 8.36, "c": 6.015}, "sites": [["Sc", "4d", "1/3", "2/3", 0], ["Sc", "6g", 0.236, 0, 0.25], ["Sn", "6g", 0.6051, 0, 0.25]], "relaxed_in": "vdW-DF-cx", "starting_structure": "a measured one from the Crystallography Open Database", "before_relaxation": {"space_group": "P6_3/mcm", "cell": {"a": 8.35, "c": 6.055}, "sites": [["Sc", "4d", "1/3", "2/3", 0], ["Sc", "6g", 0.2376, 0, 0.25], ["Sn", "6g", 0.6049, 0, 0.25]]}}, "measured": ["Measured at an unlisted temperature: a = 8.350 Å and c = 6.055 Å (Derkach et al., Zeitschrift für Kristallographie - New Crystal Structures 212, 290, 1997; COD 8104090). The relaxed volume is 0.4% smaller. In the measured cell, the relaxed fractional coordinates put every atom within 0.02 Å of its measured place."], "notes_on_the_results": {"notes": ["Relaxed Sc₅Sn₃: space group P6_3/mcm, 16 atoms in the primitive cell, 22.75 Å³ per atom, 5.30 g/cm³", "Neighbours: Sc1 has 6 Sn at 2.98 Å and 8 Sc (2 at 3.01 and 6 at 3.60 Å). Sc2 has 5 Sn (2 at 2.88, 1 at 3.09 and 2 at 3.29 Å) and 10 Sc (2 at 3.42 and 8 at 3.60 Å). Sn has 9 Sc at 2.88 to 3.29 Å and 2 Sn at 3.48 Å.", "Formation energy: −0.746 eV per atom, from hcp Sc (space group P6_3/mmc) and white Sn (space group I4_1/amd; vdW-DF-cx puts this form 56 meV per atom lower than grey Sn).", "Magnetism: no moments. No lower state came from starting with parallel spins.", "Band gap (vdW-DF-cx): none, so it is a metal. The density of states at the Fermi level, averaged over about 0.1 eV, is 0.66 per eV per atom."]}, "run_times": {"this_calculation": ["VASP, vdW-DF-cx single point, 4 runs (16 atoms): from 96 s (96 k-points, light settings) to 8.5 min (3×3×3 k-mesh, spin-polarised, light settings) on 32 vCPUs, summing to 17 min.", "The learned potential PET-OMat, finite-difference Hessian to precondition DFT's relaxation (16 atoms): 8 s on 4 vCPUs (AMD EPYC).", "VASP, vdW-DF-cx relaxation (16 atoms, 80 k-points, 4 steps): 9.7 min on 32 vCPUs (AMD EPYC).", "VASP, vdW-DF-cx single point with band energies (16 atoms, 175 k-points, bands at 64 k-points): 8.2 min on 32 vCPUs (Intel Xeon).", "Together these used 19 vCPU-hours."]}}